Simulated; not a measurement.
{"formula": "In2SnTe", "space_group": "I-42d", "property": "Seebeck coefficient against doping and temperature", "of": {"carriers": "holes"}, "method": {"name": "Boltzmann equation at a constant relaxation time, on HSE06's bands with spin–orbit coupling, as our own script fitted them to its levels and r²SCAN's", "program": "The DFT code and BoltzTraP2 26.3.1", "known_error": "In our tests on five undoped semimetals at 300 K, it had the wrong sign in two, and missed the measured coefficients by 8 to 79 μV/K, while it gave another, Fe₂VAl, a false gap of about 1 eV. In later tests with the DFT code on ScAs and WSi₂, whose bands overlap by over 1 eV, it had the right signs, and missed their small coefficients by up to 7 μV/K. In our tests on 16 doped crystals with gaps under 1 eV in r²SCAN, it missed 66 measured coefficients by 20 μV/K in the median, and nine in ten by under 70."}, "notes": ["BoltzTraP2 interpolated the bands from 143 k-points that symmetry leaves distinct, and misses further points near the edges by about 3 meV.", "The undoped values hang on the gap, and the coefficient above all on the assumption that electrons and holes have the same relaxation time. At 300 K they hold only for a perfect crystal, since a real one's defects can outnumber so few carriers.", "Each mass is that of one parabolic band with as many holes and the same conductivity or Seebeck coefficient. Those are of the holes alone, and count the undoped crystal's own among them.", "The values without an axis are for grains of all orientations side by side.", "While one sign of carrier conducts, the coefficient depends on how the relaxation time changes with energy, and not on its length. The second set of values has scattering in proportion to the density of states, which in doped crystals missed measurements by more, nearly always falling short, and sometimes had the wrong sign.", "Doping only moves the Fermi level in the static crystal's bands, which is crude at 10²¹ per cm³. Phonon drag and polarons are left out, and whether the crystal can be so doped or so heated isn't calculated.", "The remaining notes are on the crystal's structure and ground state.", "With spin–orbit coupling a gap in r²SCAN+rVV10 is usually too narrow, so it needn't be nearer the real one than the gap without."], "caution": "Some of these results are doubtful; see the notes after them.", "structure": {"cell": {"a": 6.566, "c": 13.315}, "sites": [["In", "8d", 0.2298, 0.25, 0.125], ["Sn", "4a", 0, 0, 0], ["Te", "4b", 0, 0, 0.5]], "relaxed_in": "r²SCAN+rVV10", "starting_structure": "a calculated one from the Alexandria database"}, "values": {"net_doping_per_cm3": [1e+18, 1e+19, 1e+20, 1e+21], "seebeck_coefficient_microvolt_per_K": {"300 K": [423, 244, 93, 34], "600 K": [-22, 315, 168, 64], "900 K": [-87, 187, 222, 89]}, "seebeck_coefficient_with_scattering_by_density_of_states_microvolt_per_K": {"300 K": [-216, 172, 50, 4], "600 K": [-167, -244, 69, 10], "900 K": [-89, -165, -87, 16]}, "seebeck_coefficient_by_axis_microvolt_per_K": {"a": {"300 K": [423, 243, 92, 32], "600 K": [-22, 314, 168, 60], "900 K": [-88, 184, 220, 83]}, "c": {"300 K": [424, 246, 93, 37], "600 K": [-21, 316, 169, 71], "900 K": [-84, 192, 226, 99]}}, "conductivity_over_relaxation_time_1e18_per_ohm_m_s": {"300 K": [0.063, 0.62, 5.6, 41], "600 K": [0.23, 0.58, 5.3, 39], "900 K": [0.88, 0.78, 4.9, 37]}, "conductivity_over_relaxation_time_by_axis_1e18_per_ohm_m_s": {"a": {"300 K": [0.062, 0.61, 5.5, 40], "600 K": [0.22, 0.57, 5.2, 38], "900 K": [0.86, 0.76, 4.7, 35]}, "c": {"300 K": [0.065, 0.63, 5.9, 44], "600 K": [0.24, 0.61, 5.5, 43], "900 K": [0.91, 0.81, 5.1, 40]}}, "undoped_seebeck_coefficient_microvolt_per_K": {"300 K": -256, "600 K": -140, "900 K": -109}, "undoped_seebeck_coefficient_with_scattering_by_density_of_states_microvolt_per_K": {"300 K": -251, "600 K": -112, "900 K": -77}, "undoped_seebeck_coefficient_by_axis_microvolt_per_K": {"a": {"300 K": -256, "600 K": -140, "900 K": -110}, "c": {"300 K": -257, "600 K": -139, "900 K": -106}}, "undoped_conductivity_over_relaxation_time_1e18_per_ohm_m_s": {"300 K": 0.028, "600 K": 0.35, "900 K": 1.0}, "undoped_conductivity_over_relaxation_time_by_axis_1e18_per_ohm_m_s": {"a": {"300 K": 0.028, "600 K": 0.35, "900 K": 0.98}, "c": {"300 K": 0.029, "600 K": 0.37, "900 K": 1.0}}, "undoped_carriers_of_each_sign_per_cm3": {"300 K": 2.5e+16, "600 K": 4.7e+17, "900 K": 1.9e+18}, "fermi_level_below_the_valence_band_top_eV": {"300 K": [-0.07, 0.0, 0.11, 0.38], "600 K": [-0.18, -0.07, 0.08, 0.37], "900 K": [-0.27, -0.16, 0.04, 0.34]}, "conductivity_mass_in_electron_masses": {"300 K": [0.45, 0.46, 0.5, 0.69], "600 K": [0.5, 0.5, 0.53, 0.72], "900 K": [0.56, 0.56, 0.58, 0.77]}, "seebeck_mass_in_electron_masses": {"300 K": [0.64, 0.65, 0.71, 1.1], "600 K": [0.72, 0.72, 0.78, 1.1], "900 K": [0.81, 0.81, 0.86, 1.1]}, "highest_power_factor_over_relaxation_time_1e10_W_per_m_K2_s": {"300 K": 5.0, "600 K": 18, "900 K": 32}, "doping_at_that_power_factor_per_cm3": {"300 K": 6e+20, "600 K": 5e+20, "900 K": 5e+20}, "seebeck_coefficient_at_that_power_factor_microvolt_per_K": {"300 K": 43, "600 K": 86, "900 K": 124}, "with_a_coefficient_of_at_least_100_microvolt_per_K": {"highest_power_factor_over_relaxation_time_1e10_W_per_m_K2_s": {"300 K": 5.0, "600 K": 17}, "doping_at_that_power_factor_per_cm3": {"300 K": 6e+19, "600 K": 4e+20}, "seebeck_coefficient_at_that_power_factor_microvolt_per_K": {"300 K": 121, "600 K": 100}}, "gap_of_these_bands_eV": 0.19}, "ground_state": {"method": "r²SCAN+rVV10", "program": "dft", "energy_above_hull_meV_per_atom": 21, "magnetic_order": "none"}, "notes_on_the_results": {"notes": ["The bands are r²SCAN's, corrected by a fit to HSE06's own levels at 59 k-points. Near the edges the fit misses a point that is left out of it by about 25 meV, on average.", "The bands have a gap of 0.19 eV, against next to no gap or overlap in r²SCAN with spin–orbit coupling.", "Within 0.3 eV of their top, the valence bands have maxima at Γ (one valley, shared by 2 bands).", "The undoped crystal's own electrons and holes change the coefficient by 10 μV/K or more up to 10¹⁸ per cm³ at 300 K, up to 10¹⁹ at 600 K and up to 10¹⁹ at 900 K, and the second set's often at heavier doping and lower temperature too. Those values, of which some even have their sign reversed, hang on the gap, and on giving electrons and holes the same relaxation time.", "The highest power factor is sought among the dopings of 10¹⁷ to 10²¹ per cm³ that give the coefficient the carriers' own sign, and leave the Fermi level within 0.5 eV of the gap. At 300 and 600 K its coefficient is under 100 μV/K in size, so the carriers' own conduction of heat would leave a poor thermoelectric.", "The remaining notes are on the crystal's structure and ground state.", "In r²SCAN+rVV10, a gap as narrow as this crystal's is often half the real one, or less."]}, "run_times": {"this_property": ["r²SCAN single point, 2 runs (8 atoms): 11 s (32 k-points) and 16 s (147 k-points) on 4 vCPUs (AMD EPYC).", "r²SCAN single point with band energies, 3 runs (8 atoms, 75 k-points): from 10 s (bands at 3 k-points) to 28 s (bands at 61 k-points) on 4 vCPUs (AMD EPYC), summing to 50 s.", "r²SCAN+SOC single point with band energies, 6 runs (8 atoms, 75 k-points): from 14 s (bands at 5 k-points) to 42 s (bands at 69 k-points) on 16 vCPUs (AMD EPYC), summing to 2.8 min.", "Gaussian-process model of a hybrid's correction to the bands, 5 runs: 1 to 2 s each on 4 vCPUs (AMD EPYC), summing to 6 s.", "HSE06+SOC single point with band energies, 4 runs (8 atoms, 16 k-points, light settings): from 3.9 min (bands at 12 k-points) to 6.5 min (bands at 18 k-points) on 16 vCPUs (AMD EPYC), summing to 19 min.", "BoltzTraP2, band interpolation and Boltzmann transport (8 atoms, 12 bands, 143 irreducible k-points): 9 s on 4 vCPUs (AMD EPYC).", "BoltzTraP2, band interpolation and search for valleys (8 atoms, 12 bands, 143 irreducible k-points): 7 s on 4 vCPUs (AMD EPYC).", "Together these used 5.9 vCPU-hours."]}}